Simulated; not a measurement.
{"material": "amorphous Hf₆₈Nb₂₁Bi₁₁ oxide", "family": "optical oxide films and glasses", "design": {"base": "Hf", "second": "Nb", "second_percent": 21, "third": "Bi", "third_percent": 11, "fourth": null, "fourth_percent": 0}, "nominal_atomic_percent": {"Bi": 3.61, "Hf": 22.3, "Nb": 6.89, "O": 67.21}, "method": "One cell of this glass, which learned potentials quenched from the melt and DFT then relaxed. One cell's values scatter about the glass's. Springs kept the hot anions from pairing. So fast a quench leaves more disorder than a real glass has, and the composition may really crystallise or unmix. VASP then calculated the cells in r²SCAN+rVV10 at one k-point, without spin. A cell counts as relaxed if no force is over 0.15 eV/Å. A learned potential proposes how the ions follow a strain or a field, and directions in which it slides are pinned. That can leave one cell's modulus a fifth too high. The moduli are Voigt's averages, an upper bound. Neighbours are counted within 1.32 times the cation's usual distance to its three nearest anions, and their means are over the cations. The mean bond length averages each kind of bond's median. The formation energy is from the elements' crystals and molecules, whose runs had their own cutoff and k-meshes, with no correction. The electrons' responses are plain r²SCAN's. The spectrum is of independent electrons on a finer mesh, with the empty bands raised by HSE06's shift. Tauc's line is fitted where α is 30,000 to 200,000 per cm, and no gap is given where it ends well below the cells' lowest transitions. The index is at 633 nm, from ε∞ in a finite field, with that spectrum's dispersion.", "check_against_measurements": {"summary": "Against measurements on dense films and bulk glasses of oxides and oxynitrides, this method's mean error, and its root-mean-square error in a change, were: density 1% low and 5% (45 cases); Young's modulus 18% low and 21% (29 cases); index 1% high and 3% (34 cases); dielectric constant κ 3% low and 37% (76 cases); Tauc gap 13% low and 23% (31 cases, and 1 with no value). Over amorphous materials of all sorts, they were 1% high and 2% for 50 bond lengths, and 1% high and 13% for 53 coordination numbers. No formation energy or thermal conductivity was compared.", "properties": {"density": {"bar": "met", "least_change_taken_as_resolved": "12%"}, "Young's modulus": {"bar": "missed, with an error in a change of 21% (23% among films), against a bar of 11% and 64% for predicting no change", "least_change_taken_as_resolved": "26%"}, "refractive index": {"bar": "missed, with an error in a change of 4.1% among films, against a bar of 3.5% and 19% for predicting no change", "least_change_taken_as_resolved": "7%"}, "dielectric constant κ": {"bar": "missed, with an error in a change of 37% (45% among films), against a bar of 15% and 90% for predicting no change", "least_change_taken_as_resolved": "57%"}, "Tauc gap": {"bar": "missed, with an error in a change of 23%, against a bar of 9% and 39% for predicting no change", "least_change_taken_as_resolved": "26%"}, "mean bond length": {"bar": "missed, with an error in a change of 2.7% among films, against a bar of 2% and 22% for predicting no change", "least_change_taken_as_resolved": "4%"}, "mean coordination number": {"bar": "missed, with an error in a change of 13% (15% among films), against a bar of 10% and 69% for predicting no change", "least_change_taken_as_resolved": "17%"}}}, "atoms_in_the_cell": {"Bi": 3, "Hf": 22, "Nb": 7, "O": 66}, "density_g_per_cm3": 8.363, "youngs_modulus_gpa": 131.651, "mean_coordination": 6.344, "mean_bond_length_angstrom": 2.11, "formation_energy_ev_per_atom": -3.332, "bulk_modulus_gpa": 95.484, "shear_modulus_gpa": 51.823, "failures": [], "structure_from_the_learned_potential": {"cubic_cell_side_angstrom": 10.802, "positions_angstrom": {"Bi": [[10.438, 6.908, 4.714], [7.185, 8.394, 5.338], [2.642, 7.63, 3.392]], "Hf": [[5.681, 2.576, 8.874], [0.464, 5.57, 10.791], [2.742, 1.284, 8.952], [10.717, 3.528, 3.032], [4.07, 7.7, 7.104], [1.538, 9.745, 6.084], [8.224, 6.05, 2.173], [0.961, 0.456, 0.844], [8.957, 4.033, 5.729], [6.887, 3.263, 0.736], [10.151, 8.593, 1.442], [7.512, 1.304, 3.332], [9.627, 6.325, 8.003], [10.512, 0.097, 3.779], [0.855, 2.225, 6.605], [2.695, 5.081, 8.439], [2.663, 4.553, 5.153], [8.606, 0.726, 6.691], [3.043, 1.409, 3.578], [8.598, 0.203, 10.72], [9.742, 2.634, 9.271], [6.342, 5.626, 8.127]], "Nb": [[1.046, 8.659, 9.416], [5.002, 9.803, 2.025], [5.248, 4.694, 3.146], [3.485, 3.425, 0.562], [5.46, 2.341, 5.877], [6.853, 8.158, 10.339], [5.822, 10.198, 8.066]], "O": [[8.319, 8.943, 0.477], [10.598, 0.519, 5.987], [4.752, 9.631, 6.64], [6.902, 6.836, 0.843], [5.054, 2.392, 0.168], [9.223, 0.61, 8.666], [5.902, 6.997, 6.487], [1.999, 10.419, 9.961], [5.232, 8.894, 0.451], [0.055, 9.109, 4.877], [1.921, 3.929, 7.007], [1.124, 7.669, 0.24], [4.372, 6.18, 8.593], [2.01, 0.557, 7.238], [4.19, 1.91, 7.07], [1.233, 4.946, 3.854], [4.672, 3.853, 4.9], [9.112, 7.723, 3.095], [2.318, 1.943, 0.192], [7.523, 2.444, 5.333], [3.758, 5.839, 3.745], [4.513, 8.472, 3.206], [8.105, 5.071, 7.266], [9.232, 4.964, 3.842], [4.993, 1.217, 4.408], [3.629, 3.256, 9.14], [8.868, 7.39, 6.088], [7.488, 1.35, 1.263], [3.028, 6.016, 6.538], [3.368, 3.165, 2.455], [6.622, 1.292, 7.419], [7.049, 10.137, 9.665], [10.624, 3.105, 5.094], [5.072, 4.702, 1.284], [9.48, 10.516, 2.042], [7.684, 2.295, 9.813], [8.484, 0.0, 4.678], [3.559, 0.185, 1.969], [2.764, 8.252, 5.39], [10.21, 1.584, 0.155], [2.008, 10.751, 4.472], [2.533, 4.97, 10.623], [7.492, 9.757, 6.983], [1.057, 6.278, 8.845], [9.352, 2.01, 3.221], [7.72, 6.989, 9.0], [0.938, 9.641, 2.239], [6.39, 3.084, 2.863], [5.799, 3.858, 7.261], [9.914, 4.74, 9.435], [0.484, 4.093, 1.241], [6.616, 5.858, 3.494], [5.458, 8.438, 8.75], [6.327, 4.372, 9.729], [10.441, 5.411, 6.452], [9.801, 6.598, 0.923], [10.356, 8.295, 8.392], [9.501, 2.659, 7.218], [4.697, 0.586, 9.105], [10.542, 9.823, 10.583], [0.887, 2.325, 8.711], [6.544, 10.326, 2.82], [1.002, 1.555, 2.699], [2.289, 8.668, 7.925], [8.438, 4.287, 1.335], [2.311, 2.525, 5.051]]}}, "structure_relaxed_by_dft": {"cubic_cell_side_angstrom": 10.752, "positions_angstrom": {"Bi": [[10.378, 6.847, 4.691], [7.208, 8.412, 5.24], [2.572, 7.65, 3.337]], "Hf": [[5.708, 2.577, 8.856], [0.504, 5.523, 0.024], [2.758, 1.291, 8.877], [10.501, 3.528, 2.914], [4.055, 7.652, 7.015], [1.5, 9.7, 6.065], [8.169, 6.036, 2.23], [1.05, 0.453, 0.843], [8.903, 3.999, 5.722], [6.923, 3.305, 0.742], [10.124, 8.531, 1.455], [7.393, 1.292, 3.326], [9.599, 6.318, 7.973], [10.43, 0.109, 3.747], [0.826, 2.224, 6.546], [2.675, 5.06, 8.368], [2.578, 4.535, 5.07], [8.566, 0.695, 6.701], [3.005, 1.396, 3.543], [8.584, 0.174, 10.71], [9.737, 2.622, 9.259], [6.322, 5.623, 8.054]], "Nb": [[1.068, 8.605, 9.368], [4.921, 9.742, 1.967], [5.167, 4.69, 3.115], [3.492, 3.448, 0.548], [5.421, 2.353, 5.851], [6.826, 8.098, 10.278], [5.794, 10.15, 8.032]], "O": [[8.358, 8.821, 0.407], [10.52, 0.508, 5.931], [4.716, 9.622, 6.603], [6.934, 6.719, 0.794], [5.093, 2.426, 0.196], [9.192, 0.588, 8.665], [5.873, 6.962, 6.412], [2.031, 10.36, 9.879], [5.171, 8.724, 0.465], [0.025, 9.054, 4.857], [1.918, 3.89, 6.951], [1.15, 7.627, 0.266], [4.343, 6.15, 8.505], [1.972, 0.567, 7.187], [4.159, 1.88, 7.043], [1.136, 4.919, 3.761], [4.607, 3.851, 4.88], [8.944, 7.73, 3.133], [2.368, 1.929, 0.165], [7.462, 2.456, 5.308], [3.66, 5.813, 3.683], [4.486, 8.466, 3.225], [8.093, 5.025, 7.266], [9.118, 4.986, 3.898], [4.999, 1.23, 4.34], [3.656, 3.267, 9.099], [8.826, 7.346, 6.091], [7.487, 1.39, 1.265], [2.967, 5.988, 6.469], [3.393, 3.164, 2.451], [6.605, 1.292, 7.395], [6.981, 10.089, 9.693], [10.555, 3.095, 5.008], [5.024, 4.751, 1.244], [9.368, 10.408, 2.054], [7.688, 2.323, 9.775], [8.333, 10.702, 4.695], [3.423, 0.14, 1.903], [2.729, 8.215, 5.353], [10.2, 1.556, 0.182], [2.003, 10.684, 4.45], [2.554, 4.988, 10.538], [7.466, 9.693, 7.006], [1.037, 6.285, 8.813], [9.273, 1.924, 3.247], [7.71, 6.971, 8.93], [0.918, 9.612, 2.271], [6.356, 3.114, 2.837], [5.774, 3.846, 7.217], [9.878, 4.728, 9.441], [0.612, 3.978, 1.187], [6.519, 5.876, 3.479], [5.44, 8.379, 8.699], [6.349, 4.395, 9.689], [10.423, 5.38, 6.433], [9.893, 6.487, 1.16], [10.32, 8.312, 8.328], [9.475, 2.63, 7.196], [4.705, 0.617, 9.102], [10.547, 9.774, 10.572], [0.91, 2.339, 8.671], [6.479, 10.284, 2.705], [0.979, 1.555, 2.679], [2.302, 8.624, 7.871], [8.561, 4.181, 1.508], [2.287, 2.501, 5.009]]}}, "run_times": ["melt and quench on the learned potential PET-MAD-S 1.6 (with VASP's single points, to correct its pressure), 6 runs (97 to 103 atoms): 9,303 to 10,009 s each on 4 vCPUs (AMD EPYC).", "r²SCAN+rVV10 relaxation in VASP, 6 runs (97 to 103 atoms): 473 to 1,132 s each on 16 vCPUs (AMD EPYC, Intel Xeon).", "r²SCAN response to a field in VASP, 4 runs (97 to 103 atoms): 2,060 to 2,469 s each on 16 vCPUs (AMD EPYC, Intel Xeon).", "r²SCAN response to a field in VASP (again, by damped steps, as the Born charges had missed their sum rule), 3 runs (97 to 103 atoms): 3,514 to 6,126 s each on 16 vCPUs (AMD EPYC).", "r²SCAN+rVV10 force constants in VASP, 4 runs (97 to 103 atoms): 522 to 1,095 s each on 16 vCPUs (AMD EPYC, Intel Xeon).", "r²SCAN+rVV10 elastic constants in VASP, 6 runs (97 to 103 atoms): 958 to 2,336 s each on 16 vCPUs (AMD EPYC, Intel Xeon).", "HSE06 levels in VASP, 4 runs (97 to 103 atoms): 297 to 421 s each on 16 vCPUs (AMD EPYC).", "r²SCAN optical spectrum in VASP, 4 runs (97 to 103 atoms): 865 to 1,770 s each on 16 vCPUs (AMD EPYC, Intel Xeon)."]}